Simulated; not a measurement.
{"formula": "Rb2Li2SiO4", "space_group": "P-1", "property": "point defect", "of": {"defect": "interstitial O"}, "method": {"name": "r²SCAN supercell at one k-point, searched from several starting structures in PBEsol, corrected for its size, and set against HSE06's band edges", "program": "VASP 6.6.1, with our DFT code for the band edges and the permittivity, and pydefect 0.10.1 for the correction"}, "notes": ["Charges from +2 to −2 were calculated, in a supercell of 72 atoms whose images lie 10.3 Å apart. There, at one mean-value k-point, away from Γ, VASP relaxed 16 defect structures with PBEsol, and then, with r²SCAN, the best at each charge that the defect held. A relaxation stops, often at its first step in the second functional, once it is predicted to gain under 4 meV more in the first or 8 meV in the second, and that gain is counted. One that runs out of steps may have up to 50 meV left. The size correction (after Kumagai and Oba) uses a static permittivity of 7.0 to 9.9 by axis.", "The remaining notes are on the crystal's structure and ground state.", "The gap in r²SCAN is typically 20 to 30% too narrow, by our tests."], "caution": "Some of these results are doubtful; see the notes after them.", "structure": {"cell": {"a": 5.458, "b": 5.634, "c": 8.672, "alpha": 83.65, "beta": 74.92, "gamma": 85.94}, "sites": [["Rb", "2i", 0.025, 0.1521, 0.2651], ["Rb", "2i", 0.2911, 0.7256, 0.0205], ["Li", "2i", 0.1971, 0.593, 0.4197], ["Li", "2i", 0.4287, 0.1857, 0.4387], ["Si", "2i", 0.3535, 0.3137, 0.72], ["O", "2i", 0.1398, 0.3581, 0.6128], ["O", "2i", 0.2298, 0.2057, 0.9023], ["O", "2i", 0.4196, 0.8663, 0.3807], ["O", "2i", 0.4994, 0.5598, 0.7191]], "relaxed_in": "r²SCAN", "starting_structure": "a calculated one from the Materials Project"}, "values": {"host_band_gap_eV": 5.73, "stable_charges": [1, 0, -1, -2], "transition_levels": [{"charges": "+1/0", "above_valence_band_eV": 0.82, "below_conduction_band_eV": 4.91}, {"charges": "0/-1", "above_valence_band_eV": 3.36, "below_conduction_band_eV": 2.37}, {"charges": "-1/-2", "above_valence_band_eV": 3.78, "below_conduction_band_eV": 1.95}], "formation_energy_with_fermi_level_at_valence_band_top_eV": {"+1": 1.29, "0": 2.11, "-1": 5.47, "-2": 9.26}, "formation_energy_with_fermi_level_in_mid_gap_eV": 2.11, "growth_for_these_energies": {"favours_the_defect": "most", "chemical_potentials_from_elements_at_0_K_eV": {"O": -1.1}, "in_equilibrium_with": ["O₂ gas at 1000 K and 1 bar"]}, "opposite_growth": {"chemical_potentials_from_elements_at_0_K_eV": {"O": -4.96}, "in_equilibrium_with": ["elemental Rb", "solid RbLi₇Si₂O₈ from the Materials Project", "solid RbSi from the Materials Project"], "adds_to_formation_energy_eV": 3.86}, "unpaired_electrons": {"+1": 1, "0": 0, "-1": 1, "-2": 0}, "capture_of_a_carrier": {"charge_before": -1, "captures": "hole", "zero_phonon_line_eV": 3.36, "relaxation_energy_eV": 2.58, "mean_phonon_energy_meV": null, "huang_rhys_factor": null, "classical_barrier_to_nonradiative_capture_eV": null, "emission_peak_if_radiative_eV": null, "emission_width_at_300_K_eV": null}}, "ground_state": {"method": "r²SCAN", "program": "our DFT code", "energy_above_hull_meV_per_atom": 0, "magnetic_order": "none"}, "notes_on_the_results": {"notes": ["Aligned by the mean electrostatic potential, HSE06's valence-band top lies 0.81 eV below r²SCAN's, and its conduction-band bottom 0.14 eV above r²SCAN's, whose gap is 4.78 eV with the supercell's settings. Unless it is said below, a deep level stays put while those edges move, so its depth changes by that edge's shift.", "At a charge of −2, it has 1 Si at 1.68 Å and 1 Li at 2.03 Å, and one O atom has moved 1.3 Å away from it. At a charge of −1, with one unpaired electron and 74% of the atoms' spin on two O, it has 1 Si at 1.69 Å and 1 Li at 2.18 Å, and one O atom has moved 1.0 Å away from it. At a charge of 0, it has 1 O at 1.49 Å and 1 Si at 1.67 Å, and one O atom has moved 0.8 Å away from it. At a charge of +1, with one unpaired electron and 58% of the atoms' spin on two O, it has 1 O at 1.41 Å, and one O atom has moved 0.8 Å away from it.", "From its element at 0 K, whatever else that would form, it costs 1.10 eV less.", "At a charge of −1 the defect can capture a hole from the valence-band top, which frees 3.36 eV. The atoms then rearrange, by 24.3 amu^½ Å in mass-weighted distance, and give 2.58 eV to phonons, so the emission peaks at 0.78 eV. Of that relaxation, 0.46 eV is the correction for the cell's size, mostly for the ions' polarisation beyond it. The motion and its forces are only those within the cell. An atom moves by 1.5 Å or more, so that distance is too long if a like site lies nearer. By the forces that set off that motion, the phonons' mean energy is 23 meV, and so the Huang–Rhys factor is 110. That makes the band 0.58 eV wide at half its height in the cold, and 0.89 eV at 300 K. The two states' parabolas cross 0.06 eV up, which is the classical barrier to capture without light. Any error in HSE06's gap passes into these energies. One pair of parabolas doesn't describe so long a move, so the phonons' energy, the Huang–Rhys factor and the barrier can't be trusted. By these energies so much of what the capture frees goes to phonons that it would hardly give light, so its peak and width are only for information. The hole is taken from its band's edge, though by this method it first traps itself in this crystal, by 0.89 eV, which would lower the zero-phonon line by as much. In our tests in GaN, this method's emission peaks were 0.15 to 0.9 eV too low.", "With the Fermi level at the valence-band top, the formation energy is 2.77 eV at a charge of +2. By these runs that charge is never stable, and in a larger cell the defect may not keep it.", "O₂ is taken as no richer than at 1000 K and 1 bar, and all else is at 0 K. With the Fermi level less than 1.10 eV below the conduction-band bottom its energy is below zero, so it would form until it had pushed the Fermi level back.", "By this method, the last hole at a charge of +1 is bound hardly more deeply, if at all, than one that traps itself in the perfect crystal, which gains 0.89 eV with its self-interaction avoided. So it may belong or pass to the host, and that charge may not be stable. Each charge's spin was chosen at a k-point that splits degenerate levels, and in PBEsol unless another came close there, so a higher one may be the true one. Only its likeliest places were calculated, so a lower one may have been missed. Only the nearest neighbours are listed, so longer bonds may be left out. HSE06 often makes so wide a gap too narrow, by a few tenths of an eV or, in the widest, by over 2 eV, so levels may lie further from one edge or both than is given, and one just inside the true gap may be missed. The edges' error also passes into the formation energies of charged states, and of those with a shallow or localised carrier."], "on_the_method": {"known_error": "This sort of defect wasn't checked systematically, but donors' levels deeper than 0.1 eV were 0.4 eV from measured ones on average, and anion vacancies' 0.6 eV; formation energies were 0.5 eV off for Schottky and Frenkel pairs, nearly all in halides, and a like calculation of neutral oxygen vacancies was 0.8 eV off."}}, "run_times": {"this_property": ["Our DFT code, r²SCAN single point (18 atoms, 36 k-points): 9 s on 4 vCPUs (Intel Xeon).", "Our DFT code, HSE06 single point with band energies (18 atoms, 24 k-points, bands at 1 k-point): 49 s on 16 vCPUs (AMD EPYC).", "Our DFT code, r²SCAN single point with band energies (18 atoms, 84 k-points, bands at 4 k-points): 8 s on 16 vCPUs (Intel Xeon).", "Our DFT code, r²SCAN DFPT Γ-point phonons, permittivity and Born charges with their ground state (18 atoms, 36 k-points, further k-points of its own for the field's response): 1.7 min on 4 vCPUs (Intel Xeon 6975P-C).", "pydefect, finite-size charge corrections, 16 runs: 2 to 3 s each on 4 vCPUs, summing to 41 s.", "Its runs, timed or not, include those on the perfect crystal, and any on an element, but not those behind its hull of competing phases."]}}